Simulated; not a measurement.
{"formula": "FeIr8", "space_group": "I4/mmm", "property": "plasma frequency and Fermi velocity", "method": {"name": "r²SCAN", "program": "The DFT code and BoltzTraP2 26.3.1", "known_error": "In our tests on 28 metals, its plasma frequencies missed the measured ones by 13% in the median and were mostly too high, most of all in the magnets Fe and FeSn, at 1.7 and 2.6 times the measured."}, "notes": ["BoltzTraP2 interpolated the bands from 2730 irreducible k-points. The sums over the Fermi surface are at 300 K, without spin–orbit coupling. The plasma frequency is Drude's, unscreened. All electrons are taken to have one mean free path λ, which isn't calculated. Correlations that make electrons heavier are left out.", "These are the figures of the magnetic order that is given, and can change much with that order.", "The remaining notes are on the crystal's structure and ground state.", "r²SCAN puts the magnetic metals Cr, Fe and Co too low in energy beside many of their compounds, so one that has been made can seem unstable, most of all where that element is among its competing phases.", "r²SCAN can give a metal moments that are too large, or that the real one lacks, and can choose the wrong order."], "values": {"plasma_frequency_eV": 5.35, "rms_fermi_velocity_1e5_m_per_s": 4.12, "resistivity_times_mean_free_path_1e-16_ohm_m2": 8.0, "lowest_plasma_frequency_eV": 5.32, "highest_plasma_frequency_eV": 5.4, "resistivity_times_mean_free_path_along_best_axis_1e-16_ohm_m2": 7.43, "resistivity_times_mean_free_path_along_worst_axis_1e-16_ohm_m2": 8.32, "spin_polarisation_of_current_percent": -11}, "structure": {"cell": {"a": 8.118, "c": 3.827}, "sites": [["Fe", "2a", 0, 0, 0], ["Ir", "8h", 0.3344, 0.3344, 0], ["Ir", "8i", 0.3325, 0, 0]], "relaxed_in": "r²SCAN", "starting_structure": "a calculated one from the Alexandria database"}, "ground_state": {"method": "r²SCAN", "program": "dft", "energy_above_hull_meV_per_atom": 38, "magnetic_order": "ferromagnetic"}, "notes_on_the_results": {"notes": ["The plasma frequency is 5.32 eV in the ab plane and 5.40 along c, with a root mean square of 5.35.", "The resistivity times λ is 8.32 × 10⁻¹⁶ Ω m² in the ab plane and 7.43 along c, with a harmonic mean of 8.00.", "The mean plasma frequency is 3.57 eV for the majority spin and 3.98 eV for the minority spin, which add in squares. In these sums the two spins have 0.53 and 0.37 states per eV and atom, with root-mean-square velocities of 3.58 and 4.78 × 10⁵ m/s. With one relaxation time, the current's spin polarisation is 11%, in favour of the minority spin."]}, "run_times": {"this_property": ["r²SCAN single point with band energies, 16 runs (9 atoms, 648 k-points, spin-polarised): from 14 s (bands at 78 k-points) to 42 s (bands at 320 k-points) on 16 vCPUs, summing to 6.5 min.", "BoltzTraP2, band interpolation and Boltzmann transport, 5 runs (9 atoms, 25 bands): from 7 s (159 irreducible k-points) to 84 s (2,730 irreducible k-points) on 4 vCPUs (AMD EPYC), summing to 2.3 min.", "Together these used 1.9 vCPU-hours."]}}